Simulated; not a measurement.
{"material": "anatase TiO₂ with 1 W for Ti and 2 N for O in 8 formula units, in the lowest arrangement found, stress-free", "wanted": "its permittivity, soft modes and gap, as a capacitor's dielectric", "series": ["anatase TiO₂ with n times 1 W for Ti and 2 N for O, in the lowest arrangement found, stress-free: the share changes"], "method": "Plane-wave PAW DFT in VASP 6.6.1 (a patched build, r10), at 0 K and without spin, in a neutral periodic cell, Ti₇WO₁₄N₂. It has a cutoff of 600 eV, mostly the GW potentials, a correction for Pulay stress, and 8 k-points, moved a quarter of a step off Γ. The learned potential PET-MAD relaxed all 30 distinct arrangements of the added and missing atoms. It then searched for distortions from 204 shaken starts, and PBEsol relaxed its lowest 2 minima and went on from the lowest. The arrangements had two searches, of which the second and longer favoured symmetric ones, and replaced the first only if PBEsol put it 3 meV per formula unit lower. Each functional relaxed the atoms and the lattice itself, and went on downhill wherever a vibration at Γ was unstable, alone or with a strain, whose stiffness was taken from the learned potential. So only distortions with this cell's period were tried. Force constants are by central differences: along all 69 directions in PBEsol, and along the soft and polar ones (14 in r²SCAN+rVV10 and 15 in the LDA) in the others, with PBEsol's between the rest. Optical permittivities and Born charges are by perturbation theory, which VASP doesn't have for meta-GGAs. So each permittivity that is labelled r²SCAN+rVV10 has that functional's structure and forces, but PBEsol's optical part and Born charges on that structure. For fields of 1 MV/cm, the atoms are relaxed at fixed strain under the field's forces on their zero-field Born charges, with the symmetry that the field leaves. Gaps are on a finer mesh through Γ. A hybrid's is for the r²SCAN+rVV10 structure, as PBEsol's gap there plus the hybrid's change from it on a coarse mesh. The dielectric-dependent hybrid is PBE0 with its share of exact exchange set to 1 over PBEsol's mean optical permittivity there.", "definitions": "Permittivities are relative and at fixed strain, for one domain with classical ions at 0 K, and have no part from moving walls, hopping defects or carriers. a, b and c are the conventional axes of the ideal anatase structure, as this cell deforms them. Where it shears them, values along a, b and c are along the three perpendicular directions that lie nearest to them. A mean is a third of the trace. A numerical range is for every force constant being 0.1 eV/Å² stiffer or softer, and a permittivity is given as over a value where a direction that carries a dipole is too flat to resolve. The permittivity between two fields is the change in electric displacement over the change in field, each applied to the relaxed cell. An axis's soft mode is the lowest transverse vibration that gives at least a tenth of the ions' permittivity along it, or else the one that gives most. Where several give about a tenth, a slight change in the forces can change which that is. A negative frequency is an imaginary one. A polar distortion is one that allows a polarisation which the ions on their ideal sites wouldn't, and may be only a dopant's off-centring. Shifts are from the nearest ideal sites, less the anions' mean shift. Their polarisation has no part from the electrons, and includes that of the atoms that move around a dopant or vacancy, which isn't ferroelectricity. Space groups hold within 0.012 Å, and coordinations are Hoppe's effective ones. A cell's framework is the bonds of the cations on Ti's sites, up to 1.3 times each one's mean length. The cell counts as its phase while it keeps most of the ideal framework's bonds, gains few others, and keeps roughly its shape, so it may be tilted, distorted, or rebuilt around a dopant.", "known_errors": ["Against measurements, where the first method is judged by marks that were set beforehand. In these checks alone, a cell with any polar distortion counts as having a 1/ε of 0, since none of the measured crystals is ferroelectric.", "1/ε of rutile, anatase, SnO₂ and GeO₂ at room temperature, in r²SCAN+rVV10, PBEsol and the LDA: 7 values are off by a mean 27%, 31% and 21%, or with signs −23%, −31% and −19% (mark 20%). That misses.", "1/ε of rutile, titanates and BaZrO₃ under 50 K, in r²SCAN+rVV10, PBEsol and the LDA: 6 values are off by a mean 32%, 49% and 31%, or with signs −27%, −49% and −2.7% (mark 20%). That misses.", "1/ε between undoped oxides or their axes, in r²SCAN+rVV10, PBEsol and the LDA: 20 changes are off by 23%, 24% and 26% of their mean size (mark 50%); the sign is right in 20, 20 and 20 of 20 (mark 80%). That passes. Scored again afterwards, with each polar cell's own permittivity: 20 changes are off by 24%, 26% and 26% of their mean size; the sign is right in 20, 19 and 20 of 20.", "1/ε with doping or alloying, in rutile, perovskites and MgO, where Al in rutile has only a sign, in r²SCAN+rVV10, PBEsol and the LDA: 7 changes are off by 132%, 122% and 136% of their mean size (mark 50%); the sign is right in 8, 5 and 7 of 10 (mark 80%). That misses. Scored again afterwards, with each polar cell's own permittivity: 7 changes are off by 62%, 72% and 63% of their mean size; the sign is right in 8, 6 and 7 of 10.", "SrTiO₃'s permittivity between ±1 MV/cm at room temperature, from a fit that is probably extrapolated, and which of two directions in rutile a field lowers more, in r²SCAN+rVV10, PBEsol and the LDA: 1 value is off by 39%, 54% and 17%, or with signs 39%, 54% and 17% (mark 30%); the sign is right in 1, 1 and 1 of 1 (mark 100%). That misses.", "Undoped oxides' soft modes at room temperature, in r²SCAN+rVV10, PBEsol and the LDA: 11 values are off by a mean 17%, 27% and 15%, or with signs −14%, −27% and −9% (mark 15%). That misses.", "Undoped oxides' lattice constants at room temperature, in r²SCAN+rVV10, PBEsol and the LDA: 12 values are off by a mean 0.2%, 0.3% and 1.2%, or with signs −0.2%, −0.3% and −1.2% (mark 0.5%). That passes.", "Undoped oxides' optical permittivity, which for the first method is PBEsol's on its structure, in r²SCAN+rVV10, PBEsol and the LDA: 7 values are off by a mean 15%, 16% and 15%, or with signs 15%, 16% and 15% (mark 10%). That misses.", "Undoped oxides' gaps, mostly optical ones, in HSE06, the dielectric-dependent hybrid, r²SCAN+rVV10, PBEsol and the LDA: 18 values are off by a mean 8%, 6%, 29%, 42% and 40%, or with signs −2.6%, 3.0%, −29%, −42% and −40% (mark 10%); 11 changes are off by 38%, 20%, 38%, 48% and 43% of their mean size (mark 50%); the sign is right in 10, 11, 10, 9 and 10 of 11 (mark 80%). That passes.", "A ferroelectric cell's permittivity is that of one frozen domain. So a dopant or strain that makes it more polar can lower it here, and yet raise it at room temperature, by bringing the Curie point nearer. No such permittivity has a check against measurements.", "A finer k-mesh moved a soft mode's force constant by up to 0.1 eV/Å² in rutile, anatase and SrTiO₃, which is about 3% of a permittivity of 100, and 30% of one of 1,000. Equivalent axes can differ by as much. Four cases were repeated whole on finer meshes, which moved their gaps by under 1%.", "In the first 63 repeats in Quantum ESPRESSO, with other potentials, PBEsol's 1/ε differed by a median 3%. Soft crystals differed more: KTaO₃'s permittivity was about 330 here and 2,500 there, and BaO's 109 and 75.", "A doped cell is one arrangement, and not an average over them. So the arrangement, and the cell's shape, can decide the sign of a change, and of a trend with the share.", "The learned potential slightly favours polar forms. Of the first 135 cells that were searched again from another seed, two ended lower, by 1 and 4 meV per formula unit. "], "static_permittivity_along_a_b_c": {"r²SCAN+rVV10": [56.1, 50.8, 27.9], "PBEsol": [62.3, 55.7, 29.8], "LDA": [54.0, 48.0, 27.5]}, "mean_static_permittivity": {"r²SCAN+rVV10": 44.9, "PBEsol": 49.3, "LDA": 43.2}, "principal_static_permittivities": {"r²SCAN+rVV10": [26.4, 50.8, 57.6], "PBEsol": [28.2, 55.7, 63.9], "LDA": [26.4, 48.0, 55.1]}, "optical_permittivity_along_a_b_c": {"PBEsol on the r²SCAN+rVV10 structure": [7.57, 7.04, 6.64], "PBEsol": [7.6, 7.05, 6.65], "LDA": [7.76, 7.11, 6.69]}, "along a (the most polarisable axis in PBEsol)": {"static_permittivity's_numerical_range": {"r²SCAN+rVV10": [55.0, 57.4], "PBEsol": [60.9, 64.0], "LDA": [53.0, 55.2]}, "permittivity_between_fields_of_±1_MV_per_cm": {"r²SCAN+rVV10": 56.4, "PBEsol": 62.8, "LDA": 54.2}, "polarisation_gained_in_each_field_uC_per_cm2": {"r²SCAN+rVV10": [5.18, 4.64], "PBEsol": [5.9, 5.05], "LDA": [4.92, 4.51]}, "energy_stored_in_each_field_J_per_cm3": {"r²SCAN+rVV10": [2.63, 2.27], "PBEsol": [3.03, 2.45], "LDA": [2.49, 2.22]}}, "soft_mode_along_a_b_c_per_cm": {"r²SCAN+rVV10": [167, 262, 304], "PBEsol": [154, 248, 295], "LDA": [201, 258, 311]}, "its_share_of_the_ions'_permittivity": {"r²SCAN+rVV10": [0.11, 0.63, 0.35], "PBEsol": [0.11, 0.63, 0.37], "LDA": [0.12, 0.59, 0.34]}, "the_cell's_lowest_and_highest_optical_vibration_per_cm": {"PBEsol": [63, 1020]}, "gap_eV": {"r²SCAN+rVV10": 1.92, "PBEsol": 1.57, "LDA": 1.51, "HSE06": 2.84, "dielectric-dependent hybrid": 2.71}, "dielectric-dependent_hybrid's_share_of_exact_exchange": 0.141, "space_group": {"r²SCAN+rVV10": "Cm, whose arrangement is itself polar", "PBEsol": "Cm, whose arrangement is itself polar", "LDA": "Cm, whose arrangement is itself polar"}, "a_b_c_A": {"r²SCAN+rVV10": [3.859, 3.759, 9.505], "PBEsol": [3.857, 3.754, 9.517], "LDA": [3.825, 3.729, 9.431]}, "angles_deg": {"r²SCAN+rVV10": [90.0, 89.2, 90.0], "PBEsol": [90.0, 89.3, 90.0], "LDA": [90.0, 89.2, 90.0]}, "volume_per_formula_unit_A3": {"r²SCAN+rVV10": 34.46, "PBEsol": 34.45, "LDA": 33.63}, "mean_polar_shift_of_Ti_along_a_b_c_A": {"r²SCAN+rVV10": [-0.009, 0.0, -0.001], "PBEsol": [-0.009, 0.0, -0.004], "LDA": [-0.006, 0.0, -0.004]}, "polarisation_of_the_ions'_shifts_by_formal_charges_uC_per_cm2": {"r²SCAN+rVV10": 8.3, "PBEsol": 7.8, "LDA": 7.9}, "what_explains_them_in_r²SCAN+rVV10": {"by_element": {"Ti": {"mean_bond_A": 1.954, "shortest_bond_A": 1.845, "coordination": 5.9, "largest_shift_A": 0.16, "mean_PBEsol_born_charge_along_a_b_c_e": [6.44, 6.59, 5.72]}, "W": {"mean_bond_A": 1.904, "shortest_bond_A": 1.775, "coordination": 4.9, "largest_shift_A": 0.28, "mean_PBEsol_born_charge_along_a_b_c_e": [6.57, 6.29, 6.01]}, "O": {"largest_shift_A": 0.12, "mean_PBEsol_born_charge_along_a_b_c_e": [-2.9, -3.59, -2.91]}, "N": {"largest_shift_A": 0.14, "mean_PBEsol_born_charge_along_a_b_c_e": [-5.53, -1.04, -2.62]}}, "framework's_bonds": {"ideal": 48, "lost": 0, "new": 0}, "valence_edge": {"over_the_mean_potential_at_the_oxygen_cores_eV": 122.96, "elements'_shares": {"O": 0.41, "N": 0.4, "W": 0.14}}, "conduction_edge": {"over_the_mean_potential_at_the_oxygen_cores_eV": 124.88, "elements'_shares": {"Ti": 0.93}}}, "changes": {"from": "anatase TiO₂, stress-free", "1000 over the mean static permittivity": {"r²SCAN+rVV10": 1.3, "PBEsol": 1.0, "LDA": 0.8, "methods_agree_on_the_sign": "yes"}, "the permittivity between fields of ±1 MV/cm along the most polarisable axis": {"r²SCAN+rVV10": -0.9, "PBEsol": 0.2, "LDA": 1.1, "methods_agree_on_the_sign": "too close to tell"}, "the gap, in eV": {"r²SCAN+rVV10": -0.63, "PBEsol": -0.57, "LDA": -0.6, "HSE06": -0.85, "dielectric-dependent hybrid": -0.79, "methods_agree_on_the_sign": "yes"}}, "r²SCAN+rVV10_structure": {"cell_A": [[3.859, 3.759, 0.026], [3.859, -3.759, 0.026], [-0.065, 0.0, -9.504]], "fractional_positions": {"Ti": "0.9844 0.4866 0.5051; 0.4866 0.9844 0.5051; 0.2695 0.2695 0.2509; 0.0056 0.0056 0.9988; 0.2451 0.7450 0.7473; 0.7450 0.2451 0.7473; 0.4986 0.4986 0.0004", "W": "0.7806 0.7806 0.2362", "O": "0.0011 0.5060 0.2919; 0.9911 0.4993 0.7081; 0.0007 0.0007 0.7895; 0.5060 0.0011 0.2919; 0.2529 0.2529 0.0440; 0.2516 0.2516 0.4600; 0.4993 0.9911 0.7081; 0.2363 0.7503 0.5417; 0.2534 0.7520 0.9561; 0.4907 0.4907 0.7881; 0.7503 0.2363 0.5417; 0.7337 0.7337 0.4594; 0.7520 0.2534 0.9561; 0.5022 0.5022 0.2089", "N": "0.0096 0.0096 0.2211; 0.7536 0.7536 0.0423"}}, "run_times": ["a search with the learned potential PET-MAD (24 atoms): 104 s on 16 vCPUs (AMD EPYC).", "a search with the learned potential PET-MAD (24 atoms): 164 s on 32 vCPUs (AMD EPYC).", "PBEsol relaxation in VASP, 3 runs (24 atoms): 179 to 274 s each on 16 vCPUs (AMD EPYC, Intel Xeon).", "PBEsol forces on displaced atoms in VASP, 4 runs (24 atoms): 741 to 1,234 s each on 16 vCPUs (AMD EPYC, Intel Xeon).", "r²SCAN+rVV10 relaxation in VASP (24 atoms): 791 s on 16 vCPUs (AMD EPYC).", "PBEsol permittivity and Born charges by perturbation theory in VASP, 2 runs (24 atoms): 565 to 1,250 s each on 16 vCPUs (AMD EPYC, Intel Xeon).", "r²SCAN+rVV10 forces on displaced atoms in VASP, 2 runs (24 atoms): 1,022 to 1,191 s each on 16 vCPUs (AMD EPYC).", "r²SCAN+rVV10 relaxation under constant forces in VASP, 2 runs (24 atoms): 683 to 693 s each on 16 vCPUs (AMD EPYC).", "r²SCAN+rVV10 levels on a fine mesh in VASP (24 atoms): 771 s on 16 vCPUs (AMD EPYC).", "PBEsol relaxation under constant forces in VASP, 2 runs (24 atoms): 216 to 282 s each on 16 vCPUs (AMD EPYC, Intel Xeon).", "PBEsol levels on a fine mesh in VASP, 2 runs (24 atoms): 301 to 486 s each on 16 vCPUs (AMD EPYC).", "LDA relaxation in VASP (24 atoms): 379 s on 16 vCPUs (AMD EPYC).", "LDA forces on displaced atoms in VASP, 2 runs (24 atoms): 163 to 677 s each on 16 vCPUs (AMD EPYC, Intel Xeon).", "LDA permittivity and Born charges by perturbation theory in VASP (24 atoms): 872 s on 16 vCPUs (AMD EPYC).", "LDA relaxation under constant forces in VASP, 2 runs (24 atoms): 222 to 226 s each on 16 vCPUs (AMD EPYC).", "LDA levels on a fine mesh in VASP (24 atoms): 260 s on 16 vCPUs (Intel Xeon).", "HSE06 single point in VASP (24 atoms): 996 s on 32 vCPUs (AMD EPYC).", "dielectric-dependent hybrid single point in VASP (24 atoms): 690 s on 32 vCPUs (AMD EPYC)."]}